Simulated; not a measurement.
{"formula": "Na3Mg(CO3)(PO4)", "space_group": "P2_1/m", "property": "orbital make-up of the electronic states", "method": {"name": "r²SCAN, with Löwdin's projections of the states", "program": "our DFT code", "known_error": "In our tests on 61 crystals, our DFT code and VASP agreed within 0.05 eV on a centre and 1 point on a share nine times in ten, but another choice of orbitals often changes a share by 10 to 60% of itself, and typically moves a centre by 0.1 eV, or by 0.3 for an early metal's d and 0.7 for a metal's p."}, "notes": ["Our DFT code projects the states on free atoms' orbitals, made orthogonal by Löwdin's method, and our own script averages over energy, so counts and shares are approximate.", "A shell's centre is the mean energy of the middle 80% of its filled states, over all its element's atoms, and its marks are the means around their 10% and 90% points. Its count includes its share of the bonds, so a formally empty shell has one too.", "What a shell has below the lowest energy that is counted, as in the 2s bands of N, O and F, is left out, so its count can be short.", "Energies are from the valence-band top, and states are counted down to −12 eV. A shell may have gaps between its marks, so its centre is a mean and needn't be a level. Weight in a distant band can pull a mark far out, and the centre too.", "The shares of the highest filled and the lowest empty state are means over any states that are degenerate with them. Those within 0.3 eV can differ, since a flatter band nearby can outweigh that state.", "The remaining notes are on the crystal's structure and ground state.", "The gap in r²SCAN is typically 20 to 30% too narrow, by our tests."], "caution": "Some of these results are doubtful; see the notes after them.", "values": {"filled_shells": {"C 2p": {"electrons_per_atom": 1.4, "centre_eV": -5.73, "lower_mark_eV": -6.1, "upper_mark_eV": -5.1}, "P 3p": {"electrons_per_atom": 1.1, "centre_eV": -4.69, "lower_mark_eV": -5.5, "upper_mark_eV": -2.9}, "O 2p": {"electrons_per_atom": 5.1, "centre_eV": -2.57, "lower_mark_eV": -6.2, "upper_mark_eV": -0.4}}, "shares_within_0.3_eV_of_the_valence_band_top_percent": {"O 2p": 99, "the rest": 1}, "shares_within_0.3_eV_of_the_conduction_band_bottom_percent": {"O 2p": 2, "C 2p": 1, "the rest": 97}, "shares_of_the_highest_filled_state_percent": {"O 2p": 99, "the rest": 1}, "shares_of_the_lowest_empty_state_percent": {"O 2p": 1, "the rest": 99}}, "structure": {"cell": {"a": 5.126, "b": 6.606, "c": 8.805, "beta": 90.31}, "sites": [["Na", "2e", 0.2367, 0.25, 0.0815], ["Na", "4f", 0.2517, 0.505, 0.7349], ["Mg", "2e", 0.7834, 0.25, 0.6467], ["C", "2e", 0.7313, 0.25, 0.936], ["P", "2e", 0.2939, 0.25, 0.415], ["O", "2e", 0.1503, 0.25, 0.5674], ["O", "2e", 0.5268, 0.25, 0.8499], ["O", "2e", 0.5914, 0.25, 0.4467], ["O", "2e", 0.7104, 0.25, 0.0812], ["O", "2e", 0.9576, 0.25, 0.8728], ["O", "4f", 0.2231, 0.0623, 0.3189]], "relaxed_in": "r²SCAN", "starting_structure": "a calculated one from the Materials Project"}, "ground_state": {"method": "r²SCAN", "program": "our DFT code", "energy_above_hull_meV_per_atom": 0, "magnetic_order": "none"}, "notes_on_the_results": {"notes": ["The rest of the states lies in shells that aren't named, such as most elements' outer s, or in no orbital, as between the atoms. At the conduction-band bottom it is so large that the named shells are a poor description. Most metals' empty p shells aren't projected on, so their neighbours' counts and shares take in part of that weight.", "The remaining notes are on the crystal's structure and ground state.", "Learned potentials relaxed some other structures of this formula and put them higher, and DFT didn't calculate them, so one may still be lower."]}, "run_times": {"this_property": ["Our DFT code, r²SCAN single point with density of states (26 atoms, 60 k-points, 693-point k-mesh for the density of states): 42 s on 16 vCPUs (AMD EPYC)."]}}